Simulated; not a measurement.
{"formula": "BiFe2ScO6", "space_group": "R3", "property": "phonon spectrum", "method": {"name": "harmonic phonons by finite displacements in r²SCAN+U", "program": "The DFT code for the forces and phonopy 4.13 for the interpolation, with our own scripts for the force constants and sums", "known_error": "In our tests of r²SCAN on magnetic insulators, mostly with a U, the highest optical frequency at Γ, without any longitudinal shift, was typically 1% from the measured one and at worst 35% (17 crystals), and the entropy, which lacks the spins' part, up to 22% too low (4)."}, "notes": ["The force constants are from frozen waves at 4 distinct wavevectors, on a superlattice that is at least 10 Å across.", "The LO–TO splitting is from Born charges and ε∞ found by perturbation theory with PBEsol+U, on the crystal as relaxed in PBEsol+U, with a U of 3.5 eV on Fe, so the longitudinal modes and the highest frequency are less sure than the rest.", "The optical frequencies at Γ are without the shift of the longitudinal modes.", "The sums over the modes are given whether or not the crystal survives to each temperature, and leave out anharmonicity, thermal expansion and the spins' part.", "The forces are those of its calculated ferrimagnetic order at 0 K.", "An instability between the calculated wavevectors could be missed, as could a weak one to a uniform strain.", "The Debye temperature is that of a Debye spectrum with the same mean frequency, and can lie far from the usual one, which rests on the sound waves.", "The dispersion's lines are in the reciprocal axes of the conventional cell, and run from Γ up to the wave that doubles the primitive cell. A point with * is interpolated, which is least sure for the lowest branches, and can make a real mode imaginary. At ζ = 0 the longitudinal modes have their shift for that direction.", "Wavevectors q are in the reciprocal axes of the conventional cell.", "The vibrations are calculated without spin–orbit coupling, which can shift them with such heavy atoms.", "The remaining notes are on the crystal's structure and ground state.", "In our tests on oxides, the gap in r²SCAN with a U missed measured ones by 0.5 eV on average, and was about as often too wide as too narrow.", "r²SCAN+U can choose the wrong magnetic order, or give one to a crystal that really has none."], "structure": {"cell": {"a": 5.388, "c": 13.927}, "sites": [["Bi", "3a", 0, 0, 0], ["Fe", "3a", 0, 0, 0.2227], ["Fe", "3a", 0, 0, 0.7259], ["Sc", "3a", 0, 0, 0.5132], ["O", "9b", 0.0439, 0.6947, 0.7911], ["O", "9b", 0.0958, 0.3546, 0.2891]], "relaxed_in": "r²SCAN+U (U = 2.5 eV on Fe)", "starting_structure": "a calculated one from the Alexandria database"}, "values": {"has_imaginary_modes": false, "highest_frequency_cm-1": 653, "optical_frequencies_at_gamma_cm-1": [126, 126, 128, 223, 241, 241, 265, 265, 273, 273, 280, 300, 308, 308, 340, 352, 352, 375, 404, 404, 451, 451, 463, 521, 521, 561, 649], "highest_longitudinal_frequency_at_gamma_cm-1": 653, "frequencies_at_zone_boundary_cm-1": {"q = (0, 1/2, 1)": [63, 76, 90, 133, 151, 185, 189, 195, 204, 231, 242, 248, 268, 295, 316, 327, 343, 355, 362, 370, 396, 412, 441, 454, 483, 508, 526, 565, 607, 626], "q = (1/2, 0, 1/2)": [70, 74, 80, 113, 146, 173, 200, 221, 226, 248, 256, 265, 279, 292, 303, 308, 324, 352, 359, 371, 390, 408, 421, 456, 470, 493, 548, 568, 620, 647], "q = (0, 0, 3/2)": [70, 70, 94, 137, 137, 179, 215, 215, 220, 239, 254, 254, 287, 287, 318, 326, 326, 345, 370, 370, 391, 391, 467, 467, 480, 503, 503, 557, 611, 650]}, "dispersion_cm-1": {"(ζ, 0, 0)": {"ζ = 0": [0, 0, 0, 126, 128, 145, 223, 241, 241, 265, 268, 273, 280, 287, 300, 308, 340, 346, 352, 375, 396, 404, 436, 451, 463, 502, 521, 561, 602, 649], "ζ = 3/4*": [61, 77, 88, 138, 148, 172, 193, 214, 226, 248, 254, 265, 285, 291, 295, 319, 324, 342, 364, 371, 395, 409, 451, 458, 476, 494, 533, 563, 603, 646], "ζ = 3/2": [63, 76, 90, 133, 151, 185, 189, 195, 204, 231, 242, 248, 268, 295, 316, 327, 343, 355, 362, 370, 396, 412, 441, 454, 483, 508, 526, 565, 607, 626]}, "(ζ, ζ, 0)": {"ζ = 0": [0, 0, 0, 126, 128, 145, 223, 241, 241, 265, 268, 273, 280, 287, 300, 308, 340, 346, 352, 375, 396, 404, 436, 451, 463, 502, 521, 561, 602, 649], "ζ = 1/3*": [63, 82, 84, 135, 158, 172, 186, 200, 224, 232, 250, 273, 280, 292, 314, 326, 336, 342, 355, 370, 388, 409, 426, 441, 472, 505, 547, 569, 620, 630], "ζ = 1/2": [63, 76, 90, 133, 151, 185, 189, 195, 204, 231, 242, 248, 268, 295, 316, 327, 343, 355, 362, 370, 396, 412, 441, 454, 483, 508, 526, 565, 607, 626]}, "(0, 0, ζ)": {"ζ = 0": [0, 0, 0, 126, 126, 135, 224, 241, 241, 265, 265, 273, 273, 298, 308, 308, 338, 352, 352, 353, 404, 404, 449, 451, 451, 521, 521, 535, 588, 653], "ζ = 3/4*": [51, 54, 86, 119, 145, 147, 209, 216, 243, 254, 267, 268, 272, 293, 313, 326, 328, 343, 352, 360, 399, 409, 455, 460, 464, 507, 520, 547, 599, 653], "ζ = 3/2": [70, 70, 94, 137, 137, 179, 215, 215, 220, 239, 254, 254, 287, 287, 318, 326, 326, 345, 370, 370, 391, 391, 467, 467, 480, 503, 503, 557, 611, 650]}}, "density_of_states": {"bin_width_cm-1": 40, "percent_of_modes": [0, 6, 4, 7, 6, 8, 10, 10, 10, 8, 6, 8, 4, 3, 3, 5, 2]}, "mean_frequency_cm-1": 323, "mean_frequency_by_element_cm-1": {"Bi": 100, "Fe": 245, "Sc": 262, "O": 395}, "debye_temperature_of_the_mean_frequency_K": 619, "widest_gap_cm-1": 19, "branch_groups": [{"branches": 3, "range_cm-1": [0, 94], "kinetic_energy_percent": {"Bi": 81, "Fe": 11}}, {"branches": 22, "range_cm-1": [113, 483], "kinetic_energy_percent": {"O": 60, "Fe": 25, "Sc": 13}}, {"branches": 3, "range_cm-1": [490, 570], "kinetic_energy_percent": {"O": 94}}, {"branches": 2, "range_cm-1": [588, 653], "kinetic_energy_percent": {"O": 93}}], "zero_point_energy_meV_per_atom": 60.0, "vibrational_free_energy_meV_per_atom": {"50 K": 60, "100 K": 58, "200 K": 49, "298 K": 32, "600 K": -59, "1000 K": -235}, "vibrational_entropy_J_per_K_mol_atoms": {"50 K": 1.4, "100 K": 4.9, "200 K": 13.2, "298 K": 20.4, "600 K": 35.9, "1000 K": 48.1}, "isochoric_heat_capacity_J_per_K_mol_atoms": {"50 K": 2.8, "100 K": 8.0, "200 K": 16.1, "298 K": 20.0, "600 K": 23.5, "1000 K": 24.4}, "isochoric_specific_heat_at_298_K_J_per_g_K": 0.433, "mean_on_site_force_constant_N_per_m": {"Bi": 182, "Fe": 234, "Sc": 210, "O": 164}, "rms_displacement_along_one_axis_at_298_K_Å": {"Bi": 0.078, "Fe": 0.069, "Sc": 0.07, "O": 0.08}, "rms_displacement_along_one_axis_at_0_K_Å": {"Bi": 0.032, "Fe": 0.039, "Sc": 0.042, "O": 0.056}, "rms_displacement_by_axis_at_298_K_Å": {"Bi": {"c": 0.076, "perpendicular to c": 0.078}, "Fe": {"c": 0.072, "perpendicular to c": 0.068}, "Sc": {"c": 0.073, "perpendicular to c": 0.068}, "O": {"c": 0.085, "perpendicular to c": 0.078}}}, "ground_state": {"method": "r²SCAN+U", "program": "dft", "energy_above_hull_meV_per_atom": 56, "magnetic_order": "ferrimagnetic"}, "notes_on_the_results": {"notes": ["The zone's boundary is listed only where a wave doubles the cell. The softest mode there has 84% of its kinetic energy on Bi and 11% on Fe, and moves the atoms mostly perpendicular to c. Bi moves furthest.", "The remaining notes are on the crystal's structure and ground state.", "Its opposed Fe moments are equal, as in an antiferromagnet, and it counts as ferrimagnetic only because no symmetry relates their sites."]}, "run_times": {"this_property": ["r²SCAN+U single point (10 atoms, 6×6×6 k-mesh, spin-polarised): 21 s on 4 vCPUs (Intel Xeon).", "r²SCAN+U single point, 92 runs (spin-polarised): from 11 s (10 atoms, 6×6×6 k-mesh) to 65 s (20 atoms, 108 k-points) on 16 vCPUs, summing to 58 min.", "PBEsol+U single point, 2 runs (10 atoms, spin-polarised): 12 s (98 k-points) and 30 s (7×7×7 k-mesh) on 4 vCPUs (Intel Xeon).", "PBEsol+U relaxation (10 atoms, 98 k-points, spin-polarised, 7 steps): 24 s on 4 vCPUs (Intel Xeon).", "PBEsol+U single point with band energies (10 atoms, 7×7×7 k-mesh, bands at 94 k-points, spin-polarised): 17 s on 16 vCPUs (Intel Xeon).", "PBEsol+U single point with band energies, 2 runs (10 atoms, 7×7×7 k-mesh, spin-polarised): 30 s (bands at 37 k-points) and 33 s (bands at 41 k-points) on 4 vCPUs (Intel Xeon).", "PBEsol+U DFPT permittivity and Born charges with their ground state (10 atoms, 5×5×5 k-mesh, further k-points of its own for the field's response, spin-polarised): 23 s on 16 vCPUs (Intel Xeon).", "phonopy, phonon spectrum and thermal properties from given force constants (10 atoms): 5 s on 4 vCPUs (Intel Xeon).", "phonopy, phonon density of states from given force constants (10 atoms): 3 s on 4 vCPUs (Intel Xeon).", "phonopy, phonon dispersion from given force constants (10 atoms): 1 s on 4 vCPUs (Intel Xeon).", "Together these used 16 vCPU-hours."]}}